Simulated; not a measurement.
{"formula": "C10H6O2S2", "space_group": "P2_1/c", "property": "band gap", "method": {"name": "HSE06, without phonons or spin–orbit coupling, but for the values that name the coupling", "program": "dft", "known_error": ""}, "notes": ["HSE06's band edges were sought on its k-mesh, at points where the ground state's bands lie at or near their edges, and where its own levels pointed to a narrower gap. So a place that symmetry doesn't fix is usually taken from those bands, and is only rough.", "Coordinates of k are in the reciprocal axes of the conventional cell."], "structure": {"cell": {"a": 7.229, "b": 4.679, "c": 13.182, "beta": 97.43}, "sites": [["C", "4e", 0.0796, 0.0452, 0.3485], ["C", "4e", 0.1271, 0.67, 0.9213], ["C", "4e", 0.2276, 0.1192, 0.2979], ["C", "4e", 0.312, 0.7458, 0.4275], ["C", "4e", 0.3955, 0.5315, 0.4985], ["H", "4e", 0.0562, 0.6458, 0.1662], ["H", "4e", 0.0307, 0.7356, 0.468], ["H", "4e", 0.2302, 0.2726, 0.2371], ["O", "4e", 0.3044, 0.0988, 0.0559], ["S", "4e", 0.4251, 0.5653, 0.8408]], "relaxed_in": "r²SCAN+rVV10", "starting_structure": "a measured one from the Crystallography Open Database"}, "values": {"band_gap_eV": 2.81, "gap_type": "indirect", "valence_top_at": "near k = (0.47, 0.47, 0.01)", "conduction_bottom_at": "Γ", "least_direct_gap_eV": 2.93, "least_direct_gap_at": "near k = (0.19, 0.44, 0.01)", "band_gap_with_spin_orbit_eV": 2.81}, "ground_state": {"method": "r²SCAN+rVV10", "program": "dft", "energy_above_hull_meV_per_atom": 273, "band_gap_eV": 2.08, "magnetic_order": "none"}, "notes_on_the_results": {"notes": ["Spin–orbit coupling doesn't change the gap in r²SCAN on this structure, and so is taken not to change HSE06's.", "The remaining notes are on the crystal's structure and ground state.", "Its volume ends 6% smaller than in the measured structure from which it began. The calculation leaves out thermal and zero-point expansion."]}, "run_times": {"this_property": ["HSE06 single point with band energies (40 atoms, 30 k-points, bands at 8 k-points): 43 s on 16 vCPUs (Intel Xeon).", "r²SCAN single point (40 atoms, 24 k-points): 20 s on 4 vCPUs (Intel Xeon).", "r²SCAN single point (40 atoms, 80 k-points): 11 s on 16 vCPUs (Intel Xeon).", "r²SCAN single point with band energies, 3 runs (40 atoms, 24 k-points): from 11 s (bands at 24 k-points) to 21 s (bands at 69 k-points) on 16 vCPUs (Intel Xeon), summing to 52 s.", "r²SCAN+SOC single point with band energies (40 atoms, 24 k-points, with a search for the band edges over many further k-points): 8 s on 16 vCPUs (AMD EPYC).", "Together these used 32 vCPU-minutes.", "Of these, the runs added for a study of the band edges with spin–orbit coupling (methods run: r²SCAN, r²SCAN+SOC) used 20 vCPU-minutes.", "A calculation may also rest on runs that weren't added for it."]}}